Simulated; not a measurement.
{"formula": "Sc2Ga3Si2", "space_group": "C2/m", "property": "orbital make-up of the electronic states", "method": {"name": "r²SCAN, with Löwdin's projections of the states", "program": "our DFT code", "known_error": "In our tests on 61 crystals, our DFT code and VASP agreed within 0.05 eV on a centre and 1 point on a share nine times in ten, but another choice of orbitals often changes a share by 10 to 60% of itself, and typically moves a centre by 0.1 eV, or by 0.3 for an early metal's d and 0.7 for a metal's p."}, "notes": ["Our DFT code projects the states on free atoms' orbitals, made orthogonal by Löwdin's method, and our own script averages over energy, so counts and shares are approximate.", "A shell's centre is the mean energy of the middle 80% of its filled states, over all its element's atoms, and its marks are the means around their 10% and 90% points. Its count includes its share of the bonds, so a formally empty shell has one too.", "Energies are from the Fermi level, and states are counted down to −17 eV. A shell may have gaps between its marks, so its centre is a mean and needn't be a level. Weight in a distant band can pull a mark far out, and the centre too.", "Densities of states are of both spins, and are converged to about 5%, except beside narrow peaks and in dips. Those at the Fermi level are averaged over about 0.1 eV, so beside a steep edge they take in its tail.", "The rest of the states lies in shells that aren't named, such as most elements' outer s, or in no orbital, as between the atoms. Most metals' empty p shells aren't projected on, so their neighbours' counts and shares take in part of that weight.", "The d shell of Sc is wide enough to take in part of the neighbours' states, so its weight in the filled states and at the Fermi level can be too high."], "structure": {"cell": {"a": 9.727, "b": 3.879, "c": 6.4, "beta": 100.03}, "sites": [["Sc", "4i", 0.3853, 0, 0.6882], ["Ga", "2a", 0, 0, 0], ["Ga", "4i", 0.3015, 0, 0.1432], ["Si", "4i", 0.0986, 0, 0.6281]], "relaxed_in": "r²SCAN", "starting_structure": "a calculated one from the Alexandria database"}, "values": {"filled_shells": {"Sc 3d": {"electrons_per_atom": 2.0, "centre_eV": -2.16, "lower_mark_eV": -6.7, "upper_mark_eV": -0.4}, "Ga 4s": {"electrons_per_atom": 1.1, "centre_eV": -6.47, "lower_mark_eV": -10.8, "upper_mark_eV": -1.7}, "Ga 4p": {"electrons_per_atom": 2.1, "centre_eV": -4.19, "lower_mark_eV": -9.7, "upper_mark_eV": -1.0}, "Si 3p": {"electrons_per_atom": 3.0, "centre_eV": -3.97, "lower_mark_eV": -8.3, "upper_mark_eV": -1.2}}, "states_at_the_fermi_level_per_eV_per_atom": 0.27, "mean_states_per_eV_per_atom_in_ranges_from_the_fermi_level": {"−1.5 to 0 eV": 0.39, "−0.3 to 0 eV": 0.29, "0 to 0.3 eV": 0.24, "0 to 1.5 eV": 0.42}, "shares_at_the_fermi_level_percent": {"Sc 3d": 51, "Ga 4p": 22, "Si 3p": 14, "Ga 4s": 7, "the rest": 6}, "states_at_the_fermi_level_per_eV_per_atom_of_its_element": {"Sc 3d": 0.49, "Ga 4s": 0.043, "Ga 4p": 0.14, "Si 3p": 0.14}}, "ground_state": {"method": "r²SCAN", "program": "our DFT code", "energy_above_hull_meV_per_atom": 47, "magnetic_order": "none"}, "notes_on_the_results": {"notes": ["Within 1.5 eV of the Fermi level the density of states, per eV and atom and averaged over about 0.1 eV, is highest (0.73) at the upper end of that range. Within 1.5 eV of the Fermi level it is lowest (0.23) at +0.25 eV."]}, "run_times": {"this_property": ["Our DFT code, r²SCAN single point with density of states (7 atoms, 600 k-points, 3,564-point k-mesh for the density of states): 28 s on 16 vCPUs (AMD EPYC)."]}}